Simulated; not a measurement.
{"formula": "Zr2AlC", "space_group": "P6_3/mmc", "property": "optical response and colour of a metal", "method": {"name": "r²SCAN", "program": "dft", "known_error": "In our tests on 21 metals, its reflectance near 633 nm missed the measured one by 4 percentage points in the median, but by 19 to 28 in copper, TiN and AuAl₂, and in an earlier test by 38 in VN."}, "notes": ["The spectrum is that of independent particles, without local fields or spin–orbit coupling. The free electrons' damping isn't calculated, but taken as 0.1 eV. The transitions between bands are smeared by 0.1 eV, and their lifetimes, which would smooth peaks and dips, are left out.", "A reflectance is a flat surface's at normal incidence, and the colour is that of its mirror reflection in daylight. They and ε are means over polarisations. The film is free-standing and has that mean ε, and the sunlight is AM1.5G. The sphere is far smaller than the wavelength, and a value for a range is a mean over photon energy. The dip is the lowest clear local minimum from 390 to 750 nm, and its place is only rough.", "The lowest plasmon is taken as the first energy at which ε₁ rises through zero with an ε₂ under 2, or under 5 if that zero is sharp. The strongest peak of energy loss can lie far higher. Over 8 eV ε₁ often grazes zero, so the plasmon can be many eV wide, and another zero could have counted. Its energy hasn't been tested against measurement."], "structure": {"cell": {"a": 3.319, "c": 14.583}, "sites": [["Zr", "4f", "1/3", "2/3", 0.5868], ["Al", "2c", "1/3", "2/3", 0.25], ["C", "2a", 0, 0, 0]], "relaxed_in": "r²SCAN", "starting_structure": "a calculated one from the Materials Project"}, "values": {"unscreened_plasma_energy_of_free_electrons_eV": 3.91, "least_unscreened_plasma_energy_over_polarisations_eV": 2.01, "polarisation_of_plasmon_and_onset": "across c", "lowest_plasmon_eV": 16.78, "interband_onset_eV": null, "reflectance_percent": {"450 nm": 47, "550 nm": 40, "633 nm": 45, "650 nm": 46}, "permittivity_at_633_nm": {"ε1": 2.4, "ε2": 14}, "dip_in_reflectance": {"wavelength_nm": 530, "reflectance_percent": 39}, "interband_ε2": {"0.5 eV": 25, "0.75 eV": 22, "1 eV": 21, "1.25 eV": 19, "1.5 eV": 21, "2 eV": 14, "3 eV": 14, "5 eV": 10}, "colour_CIELAB": {"L*": 70, "a*": 6, "b*": -5, "C*": 8}, "sunlight_absorbed_by_an_opaque_piece_percent": 50, "daylight_through_a_10_nm_film_percent": 34, "width_of_hyperbolic_range_eV": 0.0, "absorption_of_a_small_sphere_in_water_um2_per_um3": {"400 to 700 nm": 14, "700 to 1350 nm": 6.5}, "mean_interband_ε2_from_800_to_2500_nm": 21}, "ground_state": {"method": "r²SCAN", "program": "dft", "energy_above_hull_meV_per_atom": 47, "magnetic_order": "none"}, "notes_on_the_results": {"notes": ["The free electrons' plasma energy is 3.91 eV (4.6 across c and 2.0 along c). The plasmon is given for light polarised across c, where the crystal conducts best. That polarisation's ε₁ first rises through zero at 1.69 eV, but with an ε₂ of 14 that is too damped to count as a plasmon. The lowest zero that is sharp, or has little loss, is the plasmon at 16.78 eV.", "Up to 8 eV, the mean ε₂ of the transitions between bands has local peaks of 16 at 2.7 eV, 11 at 5.4 eV and 9.0 at 6.9 eV. For light polarised across c, the ε₂ of the transitions between bands is already over 1 at 0.3 eV, the lowest energy that is looked at, so no onset is given. A clear window, in which it stays under 1 just above the plasmon, is looked for only where the plasmon lies under 5 eV.", "At 633 nm, depending on the polarisation, it reflects 43% across c and 49% along c, a contrast of 6 points.", "Between 0.5 and 5 eV, a small sphere of it in water absorbs with its most prominent peak at 2.16 eV, where its cross-section for each volume is 14 μm² per μm³ and ε is 3.3 + 12i for the polarisation that absorbs most. By 5 eV that cross-section has risen further, to 40. The sphere's plasmon needs ε₁ near −3.5 and a small ε₂.", "From 0.35 eV to 1.69 eV, ε₁ is negative for one polarisation and positive for another, and that is the widest of several such stretches. But to count as hyperbolic it has to be larger in size than ε₂ in both, and no such range is 0.05 eV wide. Within that stretch it comes nearest at 0.77 eV, where ε is −12 + 28i across c and 8.9 + 20i along c."]}, "run_times": {"this_property": ["r²SCAN single point with independent-particle optics (8 atoms, 507 k-points, 62 empty bands): 7.5 min on 4 vCPUs (AMD EPYC)."]}}